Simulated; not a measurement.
{"formula": "La2CuSn2", "space_group": "C2/m", "property": "Bader charges", "method": {"name": "r²SCAN, with Bader's analysis of the density", "program": "our DFT code", "known_error": "In our tests on over 100 crystals, our DFT code's and VASP's mean charges of an element differed by 0.01 e in the median, and by about 0.3 e at most, in perchlorates, where our DFT code's match a calculation with all the electrons."}, "notes": ["Sites are numbered by element in the order of the structure's list, and are given only where an element's atoms differ by 0.05 e or more.", "A Bader charge is not an oxidation state: in a salt it's usually smaller, and in an alloy it also counts how the atoms share the space.", "Our own script averages the atoms' charges, and gives any maximum of the density on a bond between two like atoms of a non-metal or metalloid to those atoms.", "Electrons between the atoms, as in an electride, count as an atom's unless the density has a maximum there.", "The values leave out spin–orbit coupling.", "The remaining notes are on the crystal's structure and ground state.", "r²SCAN can give a metal moments that are too large, or that the real one lacks, and can choose the wrong order."], "caution": "The crystal's structure or ground state is in some doubt; see the notes after the results.", "values": {"mean_charges_e": {"La": 1.31, "Cu": -0.48, "Sn": -1.07}, "charges_of_unlike_sites_e": {"La1": 1.39, "La2": 1.24, "Sn1": -0.79, "Sn2": -1.35}, "mean_basin_volumes_Å3": {"La": 25.8, "Cu": 19.3, "Sn": 32.6}}, "structure": {"cell": {"a": 11.547, "b": 4.695, "c": 11.443, "beta": 118.57}, "sites": [["La", "4i", 0.0112, 0, 0.3337], ["La", "4i", 0.1879, 0, 0.1032], ["Cu", "4i", 0.2774, 0, 0.6465], ["Sn", "4i", 0.3476, 0, 0.4364], ["Sn", "4i", 0.4897, 0, 0.1256]], "relaxed_in": "r²SCAN", "starting_structure": "a calculated one from the Alexandria database"}, "ground_state": {"method": "r²SCAN", "program": "our DFT code", "energy_above_hull_meV_per_atom": 37, "magnetic_order": "antiferromagnetic", "kind_of_order_is_decided_in_this_method": false}, "notes_on_the_results": {"notes": ["The remaining notes are on the crystal's structure and ground state.", "The magnetic order is undecided, since the lowest states are too close to rank with confidence."]}, "run_times": {"this_property": ["Our DFT code, r²SCAN single point with Bader charges (20 atoms, 256 k-points, spin-polarised): 2.7 min on 16 vCPUs (AMD EPYC)."]}}